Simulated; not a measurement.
{"series": "XPS shifts: perfect cells of amorphous In–Ga–Zn oxide (In:Ga:Zn = 3:1:2)", "what_changes": "the cell, or the atom", "about": "These values are gathered from the members' own records, and the series may have further members that aren't given here. A pair of members is compared in the methods that have both. The methods disagree on it if two put it in opposite orders, each by more than any stated margin, and it's otherwise too close to tell if one is within that margin. Signs are counted likewise. A percentage is null where the mean size is within the margin. Agreement between methods doesn't show that they're right.", "quantities": [{"quantity": "the binding energy of O 1s less In 3d's, less the same in crystalline In₂O₃, in eV", "methods_and_checks": ["Plane-wave PAW DFT in VASP 6.6.1, with the potentials In_d, Ga_d_GW, Zn, O and H, at 450 eV, in a periodic amorphous cell of about 72 metal atoms, made self-consistent at the one k-point (¼, ¼, ¼). Each run begins with a rough one in PBEsol, which in a charged cell gives a BRMIX warning, as it starts from neutral atoms. Every run is a single point at a structure that r²SCAN relaxed in our DFT code, in a cell that a learned potential had quenched. r²SCAN and LAK are meta-GGAs, and HSE06 is a screened hybrid. A shift is a core electron's binding energy, as XPS sees it, less its element's mean in the perfect cell. An initial-state shift has no hole, and is that of the depth of r²SCAN's 1s level, for the metals too. A shift with the hole comes from the cost in total energy of taking an electron from one atom's O 1s, In 3d, Ga 2p or Zn 2p shell and out of the cell, while the valence electrons relax, without spin, and the atoms and the other core electrons are held. That cost less the 1s level's depth is set against its mean over eight O, or two atoms of that metal, drawn at random from the perfect cell, and the difference is added to the initial-state shift. So a cell's drawn atoms of one element have the same mean shift in every method, and the methods' agreement on the metals is partly by construction. The crystals were relaxed in r²SCAN in VASP, and then run likewise. In, Ga and Zn count as bonded to O within 2.65, 2.35 and 2.5 Å, and to H within 2.45, 2.2 and 2.25, and H to O within 1.3. An initial-state shift can have the wrong sign beside a defect: in our first 450 or so defects, r²SCAN's hole added 0.4 to 1.0 eV at a hydroxyl, and took 0.3 to 1.0 eV from a metal with trapped electrons, 0.2 ± 0.1 from a hydride's metal and 0.1 ± 0.2 from an O beside a vacancy. Beside a charged defect that was alone, with no free carriers, the shifts would be roughly 0.2 eV higher for each positive charge and lower for each negative one, which can be 100% of them, and that isn't added. The few drawn atoms leave the zero of the shifts with a hole unsure by about 0.04 eV, or 8% of a shift of 0.5 eV. In five defects' cells, a cutoff of 600 eV or four k-points moved r²SCAN's shifts by at most 0.01 eV, or 2% of their mean size. Between gases, such shifts were within about 5% of those of PySCF with all electrons, though each metal had only two or three gases. No larger cell was tried, and no second code has repeated a film. Against hydroxyls' measured O 1s shifts in eight crystalline hydroxides and oxyhydroxides, r²SCAN's were 14% (0.16 eV) off on average, mostly too small, which passes our bar of 25%. LAK's and HSE06's were 12% off. In amorphous InGaZnO₄, ZnGa₂O₄ and ZnAl₂O₄, seven separations of O 1s from a metal's line, less the same in that metal's own oxide, were 92% (0.23 eV) off in r²SCAN, which misses that bar, though the sources themselves scatter by 0.1 to 0.3 eV. The shifts of metal–metal bonds in GaSe and InSe had the right sign and were 33% too small, but are too few for a test. No shift at a vacancy or a hydride was checked."], "members": [{"member": "cell 1", "r²SCAN": -0.04, "LAK": -0.05, "HSE06": -0.08}, {"member": "cell 2", "r²SCAN": 0.0, "LAK": -0.02, "HSE06": -0.04}, {"member": "cell 3", "r²SCAN": 0.07, "LAK": 0.06, "HSE06": 0.06}, {"member": "cell 4", "r²SCAN": 0.05, "LAK": 0.05, "HSE06": 0.02}, {"member": "cell 5", "r²SCAN": 0.12, "LAK": 0.12, "HSE06": 0.09}, {"member": "cell 6", "r²SCAN": -0.05, "LAK": -0.04, "HSE06": -0.08}, {"member": "cell 7", "r²SCAN": 0.0, "LAK": -0.01, "HSE06": -0.03}], "agreement": {"margin": 0.05, "all methods": {"on_each_member's_sign": {"agree": 2, "disagree": 0, "too_close_to_tell": 5}, "on_each_pair's_order": {"agree": 11, "disagree": 0, "too_close_to_tell": 10}}, "LAK against r²SCAN": {"on_each_member's_sign": {"agree": 2, "disagree": 0, "too_close_to_tell": 5}, "on_each_pair's_order": {"agree": 11, "disagree": 0, "too_close_to_tell": 10}, "mean_difference": -0.00571, "mean_absolute_difference_as_percent_of_the_mean_size": null, "mean_absolute_difference_in_changes_between_members_as_percent_of_their_mean_size": 15.4}, "HSE06 against r²SCAN": {"on_each_member's_sign": {"agree": 2, "disagree": 0, "too_close_to_tell": 5}, "on_each_pair's_order": {"agree": 11, "disagree": 0, "too_close_to_tell": 10}, "mean_difference": -0.03, "mean_absolute_difference_as_percent_of_the_mean_size": null, "mean_absolute_difference_in_changes_between_members_as_percent_of_their_mean_size": 14.1}}}, {"quantity": "the binding energy of O 1s less Ga 2p's, less the same in crystalline β-Ga₂O₃, in eV", "methods_and_checks": ["Plane-wave PAW DFT in VASP 6.6.1, with the potentials In_d, Ga_d_GW, Zn, O and H, at 450 eV, in a periodic amorphous cell of about 72 metal atoms, made self-consistent at the one k-point (¼, ¼, ¼). Each run begins with a rough one in PBEsol, which in a charged cell gives a BRMIX warning, as it starts from neutral atoms. Every run is a single point at a structure that r²SCAN relaxed in our DFT code, in a cell that a learned potential had quenched. r²SCAN and LAK are meta-GGAs, and HSE06 is a screened hybrid. A shift is a core electron's binding energy, as XPS sees it, less its element's mean in the perfect cell. An initial-state shift has no hole, and is that of the depth of r²SCAN's 1s level, for the metals too. A shift with the hole comes from the cost in total energy of taking an electron from one atom's O 1s, In 3d, Ga 2p or Zn 2p shell and out of the cell, while the valence electrons relax, without spin, and the atoms and the other core electrons are held. That cost less the 1s level's depth is set against its mean over eight O, or two atoms of that metal, drawn at random from the perfect cell, and the difference is added to the initial-state shift. So a cell's drawn atoms of one element have the same mean shift in every method, and the methods' agreement on the metals is partly by construction. The crystals were relaxed in r²SCAN in VASP, and then run likewise. In, Ga and Zn count as bonded to O within 2.65, 2.35 and 2.5 Å, and to H within 2.45, 2.2 and 2.25, and H to O within 1.3. An initial-state shift can have the wrong sign beside a defect: in our first 450 or so defects, r²SCAN's hole added 0.4 to 1.0 eV at a hydroxyl, and took 0.3 to 1.0 eV from a metal with trapped electrons, 0.2 ± 0.1 from a hydride's metal and 0.1 ± 0.2 from an O beside a vacancy. Beside a charged defect that was alone, with no free carriers, the shifts would be roughly 0.2 eV higher for each positive charge and lower for each negative one, which can be 100% of them, and that isn't added. The few drawn atoms leave the zero of the shifts with a hole unsure by about 0.04 eV, or 8% of a shift of 0.5 eV. In five defects' cells, a cutoff of 600 eV or four k-points moved r²SCAN's shifts by at most 0.01 eV, or 2% of their mean size. Between gases, such shifts were within about 5% of those of PySCF with all electrons, though each metal had only two or three gases. No larger cell was tried, and no second code has repeated a film. Against hydroxyls' measured O 1s shifts in eight crystalline hydroxides and oxyhydroxides, r²SCAN's were 14% (0.16 eV) off on average, mostly too small, which passes our bar of 25%. LAK's and HSE06's were 12% off. In amorphous InGaZnO₄, ZnGa₂O₄ and ZnAl₂O₄, seven separations of O 1s from a metal's line, less the same in that metal's own oxide, were 92% (0.23 eV) off in r²SCAN, which misses that bar, though the sources themselves scatter by 0.1 to 0.3 eV. The shifts of metal–metal bonds in GaSe and InSe had the right sign and were 33% too small, but are too few for a test. No shift at a vacancy or a hydride was checked."], "members": [{"member": "cell 1", "r²SCAN": -0.44, "LAK": -0.44, "HSE06": -0.43}, {"member": "cell 2", "r²SCAN": -0.47, "LAK": -0.47, "HSE06": -0.48}, {"member": "cell 3", "r²SCAN": -0.39, "LAK": -0.37, "HSE06": -0.4}, {"member": "cell 4", "r²SCAN": -0.3, "LAK": -0.31, "HSE06": -0.3}, {"member": "cell 5", "r²SCAN": -0.32, "LAK": -0.3, "HSE06": -0.33}, {"member": "cell 6", "r²SCAN": -0.36, "LAK": -0.37, "HSE06": -0.36}, {"member": "cell 7", "r²SCAN": -0.44, "LAK": -0.43, "HSE06": -0.46}], "agreement": {"margin": 0.05, "all methods": {"on_each_member's_sign": {"agree": 7, "disagree": 0}, "on_each_pair's_order": {"agree": 13, "disagree": 0, "too_close_to_tell": 8}}, "LAK against r²SCAN": {"on_each_member's_sign": {"agree": 7, "disagree": 0}, "on_each_pair's_order": {"agree": 13, "disagree": 0, "too_close_to_tell": 8}, "mean_difference": 0.00429, "mean_absolute_difference_as_percent_of_the_mean_size": 2.6, "mean_absolute_difference_in_changes_between_members_as_percent_of_their_mean_size": 19.3}, "HSE06 against r²SCAN": {"on_each_member's_sign": {"agree": 7, "disagree": 0}, "on_each_pair's_order": {"agree": 13, "disagree": 0, "too_close_to_tell": 8}, "mean_difference": -0.00571, "mean_absolute_difference_as_percent_of_the_mean_size": 2.2, "mean_absolute_difference_in_changes_between_members_as_percent_of_their_mean_size": 14.5}}}, {"quantity": "the binding energy of O 1s less Zn 2p's, less the same in crystalline ZnO, in eV", "methods_and_checks": ["Plane-wave PAW DFT in VASP 6.6.1, with the potentials In_d, Ga_d_GW, Zn, O and H, at 450 eV, in a periodic amorphous cell of about 72 metal atoms, made self-consistent at the one k-point (¼, ¼, ¼). Each run begins with a rough one in PBEsol, which in a charged cell gives a BRMIX warning, as it starts from neutral atoms. Every run is a single point at a structure that r²SCAN relaxed in our DFT code, in a cell that a learned potential had quenched. r²SCAN and LAK are meta-GGAs, and HSE06 is a screened hybrid. A shift is a core electron's binding energy, as XPS sees it, less its element's mean in the perfect cell. An initial-state shift has no hole, and is that of the depth of r²SCAN's 1s level, for the metals too. A shift with the hole comes from the cost in total energy of taking an electron from one atom's O 1s, In 3d, Ga 2p or Zn 2p shell and out of the cell, while the valence electrons relax, without spin, and the atoms and the other core electrons are held. That cost less the 1s level's depth is set against its mean over eight O, or two atoms of that metal, drawn at random from the perfect cell, and the difference is added to the initial-state shift. So a cell's drawn atoms of one element have the same mean shift in every method, and the methods' agreement on the metals is partly by construction. The crystals were relaxed in r²SCAN in VASP, and then run likewise. In, Ga and Zn count as bonded to O within 2.65, 2.35 and 2.5 Å, and to H within 2.45, 2.2 and 2.25, and H to O within 1.3. An initial-state shift can have the wrong sign beside a defect: in our first 450 or so defects, r²SCAN's hole added 0.4 to 1.0 eV at a hydroxyl, and took 0.3 to 1.0 eV from a metal with trapped electrons, 0.2 ± 0.1 from a hydride's metal and 0.1 ± 0.2 from an O beside a vacancy. Beside a charged defect that was alone, with no free carriers, the shifts would be roughly 0.2 eV higher for each positive charge and lower for each negative one, which can be 100% of them, and that isn't added. The few drawn atoms leave the zero of the shifts with a hole unsure by about 0.04 eV, or 8% of a shift of 0.5 eV. In five defects' cells, a cutoff of 600 eV or four k-points moved r²SCAN's shifts by at most 0.01 eV, or 2% of their mean size. Between gases, such shifts were within about 5% of those of PySCF with all electrons, though each metal had only two or three gases. No larger cell was tried, and no second code has repeated a film. Against hydroxyls' measured O 1s shifts in eight crystalline hydroxides and oxyhydroxides, r²SCAN's were 14% (0.16 eV) off on average, mostly too small, which passes our bar of 25%. LAK's and HSE06's were 12% off. In amorphous InGaZnO₄, ZnGa₂O₄ and ZnAl₂O₄, seven separations of O 1s from a metal's line, less the same in that metal's own oxide, were 92% (0.23 eV) off in r²SCAN, which misses that bar, though the sources themselves scatter by 0.1 to 0.3 eV. The shifts of metal–metal bonds in GaSe and InSe had the right sign and were 33% too small, but are too few for a test. No shift at a vacancy or a hydride was checked."], "members": [{"member": "cell 1", "r²SCAN": -0.46, "LAK": -0.45, "HSE06": -0.4}, {"member": "cell 2", "r²SCAN": -0.35, "LAK": -0.32, "HSE06": -0.32}, {"member": "cell 3", "r²SCAN": -0.47, "LAK": -0.46, "HSE06": -0.44}, {"member": "cell 4", "r²SCAN": -0.43, "LAK": -0.41, "HSE06": -0.38}, {"member": "cell 5", "r²SCAN": -0.31, "LAK": -0.25, "HSE06": -0.28}, {"member": "cell 6", "r²SCAN": -0.39, "LAK": -0.33, "HSE06": -0.35}, {"member": "cell 7", "r²SCAN": -0.44, "LAK": -0.45, "HSE06": -0.39}], "agreement": {"margin": 0.05, "all methods": {"on_each_member's_sign": {"agree": 7, "disagree": 0}, "on_each_pair's_order": {"agree": 10, "disagree": 0, "too_close_to_tell": 11}}, "LAK against r²SCAN": {"on_each_member's_sign": {"agree": 7, "disagree": 0}, "on_each_pair's_order": {"agree": 11, "disagree": 0, "too_close_to_tell": 10}, "mean_difference": 0.0257, "mean_absolute_difference_as_percent_of_the_mean_size": 7.0, "mean_absolute_difference_in_changes_between_members_as_percent_of_their_mean_size": 44.0}, "HSE06 against r²SCAN": {"on_each_member's_sign": {"agree": 7, "disagree": 0}, "on_each_pair's_order": {"agree": 10, "disagree": 0, "too_close_to_tell": 11}, "mean_difference": 0.0414, "mean_absolute_difference_as_percent_of_the_mean_size": 10.2, "mean_absolute_difference_in_changes_between_members_as_percent_of_their_mean_size": 20.0}}}, {"quantity": "the Ga 2p shift of an atom drawn at random, with the hole, in eV", "methods_and_checks": ["Plane-wave PAW DFT in VASP 6.6.1, with the potentials In_d, Ga_d_GW, Zn, O and H, at 450 eV, in a periodic amorphous cell of about 72 metal atoms, made self-consistent at the one k-point (¼, ¼, ¼). Each run begins with a rough one in PBEsol, which in a charged cell gives a BRMIX warning, as it starts from neutral atoms. Every run is a single point at a structure that r²SCAN relaxed in our DFT code, in a cell that a learned potential had quenched. r²SCAN and LAK are meta-GGAs, and HSE06 is a screened hybrid. A shift is a core electron's binding energy, as XPS sees it, less its element's mean in the perfect cell. An initial-state shift has no hole, and is that of the depth of r²SCAN's 1s level, for the metals too. A shift with the hole comes from the cost in total energy of taking an electron from one atom's O 1s, In 3d, Ga 2p or Zn 2p shell and out of the cell, while the valence electrons relax, without spin, and the atoms and the other core electrons are held. That cost less the 1s level's depth is set against its mean over eight O, or two atoms of that metal, drawn at random from the perfect cell, and the difference is added to the initial-state shift. So a cell's drawn atoms of one element have the same mean shift in every method, and the methods' agreement on the metals is partly by construction. The crystals were relaxed in r²SCAN in VASP, and then run likewise. In, Ga and Zn count as bonded to O within 2.65, 2.35 and 2.5 Å, and to H within 2.45, 2.2 and 2.25, and H to O within 1.3. An initial-state shift can have the wrong sign beside a defect: in our first 450 or so defects, r²SCAN's hole added 0.4 to 1.0 eV at a hydroxyl, and took 0.3 to 1.0 eV from a metal with trapped electrons, 0.2 ± 0.1 from a hydride's metal and 0.1 ± 0.2 from an O beside a vacancy. Beside a charged defect that was alone, with no free carriers, the shifts would be roughly 0.2 eV higher for each positive charge and lower for each negative one, which can be 100% of them, and that isn't added. The few drawn atoms leave the zero of the shifts with a hole unsure by about 0.04 eV, or 8% of a shift of 0.5 eV. In five defects' cells, a cutoff of 600 eV or four k-points moved r²SCAN's shifts by at most 0.01 eV, or 2% of their mean size. Between gases, such shifts were within about 5% of those of PySCF with all electrons, though each metal had only two or three gases. No larger cell was tried, and no second code has repeated a film. Against hydroxyls' measured O 1s shifts in eight crystalline hydroxides and oxyhydroxides, r²SCAN's were 14% (0.16 eV) off on average, mostly too small, which passes our bar of 25%. LAK's and HSE06's were 12% off. In amorphous InGaZnO₄, ZnGa₂O₄ and ZnAl₂O₄, seven separations of O 1s from a metal's line, less the same in that metal's own oxide, were 92% (0.23 eV) off in r²SCAN, which misses that bar, though the sources themselves scatter by 0.1 to 0.3 eV. The shifts of metal–metal bonds in GaSe and InSe had the right sign and were 33% too small, but are too few for a test. No shift at a vacancy or a hydride was checked."], "members": [{"member": "cell 1, Ga 36 (5 O)", "r²SCAN": -0.22, "LAK": -0.21, "HSE06": -0.23}, {"member": "cell 1, Ga 38 (5 O)", "r²SCAN": 0.03, "LAK": 0.02, "HSE06": 0.04}, {"member": "cell 2, Ga 43 (4 O)", "r²SCAN": -0.18, "LAK": -0.18, "HSE06": -0.2}, {"member": "cell 2, Ga 44 (4 O)", "r²SCAN": 0.11, "LAK": 0.11, "HSE06": 0.13}, {"member": "cell 3, Ga 36 (4 O)", "r²SCAN": 0.14, "LAK": 0.15, "HSE06": 0.16}, {"member": "cell 3, Ga 44 (4 O)", "r²SCAN": -0.25, "LAK": -0.26, "HSE06": -0.27}, {"member": "cell 4, Ga 43 (5 O)", "r²SCAN": 0.02, "LAK": 0.03, "HSE06": 0.03}, {"member": "cell 4, Ga 44 (5 O)", "r²SCAN": -0.3, "LAK": -0.3, "HSE06": -0.3}, {"member": "cell 5, Ga 38 (4 O)", "r²SCAN": -0.07, "LAK": -0.06, "HSE06": -0.07}, {"member": "cell 5, Ga 40 (4 O)", "r²SCAN": -0.02, "LAK": -0.03, "HSE06": -0.02}, {"member": "cell 6, Ga 39 (4 O)", "r²SCAN": 0.1, "LAK": 0.08, "HSE06": 0.1}, {"member": "cell 6, Ga 44 (5 O)", "r²SCAN": -0.09, "LAK": -0.08, "HSE06": -0.09}, {"member": "cell 7, Ga 41 (4 O)", "r²SCAN": 0.29, "LAK": 0.3, "HSE06": 0.3}, {"member": "cell 7, Ga 46 (4 O)", "r²SCAN": 0.03, "LAK": 0.02, "HSE06": 0.02}], "agreement": {"margin": 0.05, "all methods": {"on_each_member's_sign": {"agree": 10, "disagree": 0, "too_close_to_tell": 4}, "on_each_pair's_order": {"agree": 75, "disagree": 0, "too_close_to_tell": 16}}, "LAK against r²SCAN": {"on_each_member's_sign": {"agree": 10, "disagree": 0, "too_close_to_tell": 4}, "on_each_pair's_order": {"agree": 75, "disagree": 0, "too_close_to_tell": 16}, "mean_difference": 0.0, "mean_absolute_difference_as_percent_of_the_mean_size": 6.5, "mean_absolute_difference_in_changes_between_members_as_percent_of_their_mean_size": 5.9}, "HSE06 against r²SCAN": {"on_each_member's_sign": {"agree": 10, "disagree": 0, "too_close_to_tell": 4}, "on_each_pair's_order": {"agree": 77, "disagree": 0, "too_close_to_tell": 14}, "mean_difference": 0.000714, "mean_absolute_difference_as_percent_of_the_mean_size": 7.0, "mean_absolute_difference_in_changes_between_members_as_percent_of_their_mean_size": 7.5}}}, {"quantity": "the In 3d shift of an atom drawn at random, with the hole, in eV", "methods_and_checks": ["Plane-wave PAW DFT in VASP 6.6.1, with the potentials In_d, Ga_d_GW, Zn, O and H, at 450 eV, in a periodic amorphous cell of about 72 metal atoms, made self-consistent at the one k-point (¼, ¼, ¼). Each run begins with a rough one in PBEsol, which in a charged cell gives a BRMIX warning, as it starts from neutral atoms. Every run is a single point at a structure that r²SCAN relaxed in our DFT code, in a cell that a learned potential had quenched. r²SCAN and LAK are meta-GGAs, and HSE06 is a screened hybrid. A shift is a core electron's binding energy, as XPS sees it, less its element's mean in the perfect cell. An initial-state shift has no hole, and is that of the depth of r²SCAN's 1s level, for the metals too. A shift with the hole comes from the cost in total energy of taking an electron from one atom's O 1s, In 3d, Ga 2p or Zn 2p shell and out of the cell, while the valence electrons relax, without spin, and the atoms and the other core electrons are held. That cost less the 1s level's depth is set against its mean over eight O, or two atoms of that metal, drawn at random from the perfect cell, and the difference is added to the initial-state shift. So a cell's drawn atoms of one element have the same mean shift in every method, and the methods' agreement on the metals is partly by construction. The crystals were relaxed in r²SCAN in VASP, and then run likewise. In, Ga and Zn count as bonded to O within 2.65, 2.35 and 2.5 Å, and to H within 2.45, 2.2 and 2.25, and H to O within 1.3. An initial-state shift can have the wrong sign beside a defect: in our first 450 or so defects, r²SCAN's hole added 0.4 to 1.0 eV at a hydroxyl, and took 0.3 to 1.0 eV from a metal with trapped electrons, 0.2 ± 0.1 from a hydride's metal and 0.1 ± 0.2 from an O beside a vacancy. Beside a charged defect that was alone, with no free carriers, the shifts would be roughly 0.2 eV higher for each positive charge and lower for each negative one, which can be 100% of them, and that isn't added. The few drawn atoms leave the zero of the shifts with a hole unsure by about 0.04 eV, or 8% of a shift of 0.5 eV. In five defects' cells, a cutoff of 600 eV or four k-points moved r²SCAN's shifts by at most 0.01 eV, or 2% of their mean size. Between gases, such shifts were within about 5% of those of PySCF with all electrons, though each metal had only two or three gases. No larger cell was tried, and no second code has repeated a film. Against hydroxyls' measured O 1s shifts in eight crystalline hydroxides and oxyhydroxides, r²SCAN's were 14% (0.16 eV) off on average, mostly too small, which passes our bar of 25%. LAK's and HSE06's were 12% off. In amorphous InGaZnO₄, ZnGa₂O₄ and ZnAl₂O₄, seven separations of O 1s from a metal's line, less the same in that metal's own oxide, were 92% (0.23 eV) off in r²SCAN, which misses that bar, though the sources themselves scatter by 0.1 to 0.3 eV. The shifts of metal–metal bonds in GaSe and InSe had the right sign and were 33% too small, but are too few for a test. No shift at a vacancy or a hydride was checked."], "members": [{"member": "cell 1, In 20 (5 O)", "r²SCAN": 0.29, "LAK": 0.29, "HSE06": 0.29}, {"member": "cell 1, In 24 (5 O)", "r²SCAN": 0.24, "LAK": 0.25, "HSE06": 0.25}, {"member": "cell 2, In 27 (6 O)", "r²SCAN": 0.18, "LAK": 0.19, "HSE06": 0.18}, {"member": "cell 2, In 32 (6 O)", "r²SCAN": -0.23, "LAK": -0.24, "HSE06": -0.24}, {"member": "cell 3, In 26 (5 O)", "r²SCAN": -0.15, "LAK": -0.17, "HSE06": -0.14}, {"member": "cell 3, In 34 (6 O)", "r²SCAN": -0.34, "LAK": -0.32, "HSE06": -0.35}, {"member": "cell 4, In 11 (5 O)", "r²SCAN": -0.25, "LAK": -0.28, "HSE06": -0.28}, {"member": "cell 4, In 26 (5 O)", "r²SCAN": 0.29, "LAK": 0.31, "HSE06": 0.31}, {"member": "cell 5, In 15 (5 O)", "r²SCAN": -0.14, "LAK": -0.15, "HSE06": -0.15}, {"member": "cell 5, In 18 (5 O)", "r²SCAN": 0.18, "LAK": 0.19, "HSE06": 0.19}, {"member": "cell 6, In 10 (6 O)", "r²SCAN": -0.09, "LAK": -0.06, "HSE06": -0.1}, {"member": "cell 6, In 9 (5 O)", "r²SCAN": -0.15, "LAK": -0.17, "HSE06": -0.13}, {"member": "cell 7, In 13 (5 O)", "r²SCAN": 0.05, "LAK": 0.03, "HSE06": 0.06}, {"member": "cell 7, In 17 (5 O)", "r²SCAN": -0.05, "LAK": -0.03, "HSE06": -0.06}], "agreement": {"margin": 0.05, "all methods": {"on_each_member's_sign": {"agree": 12, "disagree": 0, "too_close_to_tell": 2}, "on_each_pair's_order": {"agree": 78, "disagree": 0, "too_close_to_tell": 13}}, "LAK against r²SCAN": {"on_each_member's_sign": {"agree": 12, "disagree": 0, "too_close_to_tell": 2}, "on_each_pair's_order": {"agree": 80, "disagree": 0, "too_close_to_tell": 11}, "mean_difference": 0.000714, "mean_absolute_difference_as_percent_of_the_mean_size": 8.7, "mean_absolute_difference_in_changes_between_members_as_percent_of_their_mean_size": 8.9}, "HSE06 against r²SCAN": {"on_each_member's_sign": {"agree": 12, "disagree": 0, "too_close_to_tell": 2}, "on_each_pair's_order": {"agree": 79, "disagree": 0, "too_close_to_tell": 12}, "mean_difference": 0.0, "mean_absolute_difference_as_percent_of_the_mean_size": 6.1, "mean_absolute_difference_in_changes_between_members_as_percent_of_their_mean_size": 6.4}}}, {"quantity": "the O 1s shift of an atom drawn at random, with the hole, in eV", "methods_and_checks": ["Plane-wave PAW DFT in VASP 6.6.1, with the potentials In_d, Ga_d_GW, Zn, O and H, at 450 eV, in a periodic amorphous cell of about 72 metal atoms, made self-consistent at the one k-point (¼, ¼, ¼). Each run begins with a rough one in PBEsol, which in a charged cell gives a BRMIX warning, as it starts from neutral atoms. Every run is a single point at a structure that r²SCAN relaxed in our DFT code, in a cell that a learned potential had quenched. r²SCAN and LAK are meta-GGAs, and HSE06 is a screened hybrid. A shift is a core electron's binding energy, as XPS sees it, less its element's mean in the perfect cell. An initial-state shift has no hole, and is that of the depth of r²SCAN's 1s level, for the metals too. A shift with the hole comes from the cost in total energy of taking an electron from one atom's O 1s, In 3d, Ga 2p or Zn 2p shell and out of the cell, while the valence electrons relax, without spin, and the atoms and the other core electrons are held. That cost less the 1s level's depth is set against its mean over eight O, or two atoms of that metal, drawn at random from the perfect cell, and the difference is added to the initial-state shift. So a cell's drawn atoms of one element have the same mean shift in every method, and the methods' agreement on the metals is partly by construction. The crystals were relaxed in r²SCAN in VASP, and then run likewise. In, Ga and Zn count as bonded to O within 2.65, 2.35 and 2.5 Å, and to H within 2.45, 2.2 and 2.25, and H to O within 1.3. An initial-state shift can have the wrong sign beside a defect: in our first 450 or so defects, r²SCAN's hole added 0.4 to 1.0 eV at a hydroxyl, and took 0.3 to 1.0 eV from a metal with trapped electrons, 0.2 ± 0.1 from a hydride's metal and 0.1 ± 0.2 from an O beside a vacancy. Beside a charged defect that was alone, with no free carriers, the shifts would be roughly 0.2 eV higher for each positive charge and lower for each negative one, which can be 100% of them, and that isn't added. The few drawn atoms leave the zero of the shifts with a hole unsure by about 0.04 eV, or 8% of a shift of 0.5 eV. In five defects' cells, a cutoff of 600 eV or four k-points moved r²SCAN's shifts by at most 0.01 eV, or 2% of their mean size. Between gases, such shifts were within about 5% of those of PySCF with all electrons, though each metal had only two or three gases. No larger cell was tried, and no second code has repeated a film. Against hydroxyls' measured O 1s shifts in eight crystalline hydroxides and oxyhydroxides, r²SCAN's were 14% (0.16 eV) off on average, mostly too small, which passes our bar of 25%. LAK's and HSE06's were 12% off. In amorphous InGaZnO₄, ZnGa₂O₄ and ZnAl₂O₄, seven separations of O 1s from a metal's line, less the same in that metal's own oxide, were 92% (0.23 eV) off in r²SCAN, which misses that bar, though the sources themselves scatter by 0.1 to 0.3 eV. The shifts of metal–metal bonds in GaSe and InSe had the right sign and were 33% too small, but are too few for a test. No shift at a vacancy or a hydride was checked."], "members": [{"member": "cell 1, O 104 (In3Zn)", "r²SCAN": -0.2, "LAK": -0.21, "HSE06": -0.21}, {"member": "cell 1, O 117 (InGaZn)", "r²SCAN": -0.17, "LAK": -0.14, "HSE06": -0.2}, {"member": "cell 1, O 128 (InGaZn2)", "r²SCAN": 0.67, "LAK": 0.66, "HSE06": 0.68}, {"member": "cell 1, O 135 (In3Zn)", "r²SCAN": 0.21, "LAK": 0.21, "HSE06": 0.21}, {"member": "cell 1, O 138 (In3)", "r²SCAN": -0.25, "LAK": -0.26, "HSE06": -0.23}, {"member": "cell 1, O 152 (In2GaZn)", "r²SCAN": 0.0, "LAK": 0.01, "HSE06": -0.01}, {"member": "cell 1, O 163 (In4)", "r²SCAN": 0.23, "LAK": 0.25, "HSE06": 0.26}, {"member": "cell 1, O 96 (InGaZn2)", "r²SCAN": -0.15, "LAK": -0.19, "HSE06": -0.18}, {"member": "cell 2, O 111 (In3Zn)", "r²SCAN": 0.37, "LAK": 0.39, "HSE06": 0.4}, {"member": "cell 2, O 117 (In2GaZn)", "r²SCAN": -0.18, "LAK": -0.18, "HSE06": -0.18}, {"member": "cell 2, O 145 (In2Ga)", "r²SCAN": -0.19, "LAK": -0.15, "HSE06": -0.17}, {"member": "cell 2, O 146 (InZn2)", "r²SCAN": -0.21, "LAK": -0.2, "HSE06": -0.24}, {"member": "cell 2, O 149 (GaZn3)", "r²SCAN": -0.6, "LAK": -0.63, "HSE06": -0.65}, {"member": "cell 2, O 161 (In3Zn)", "r²SCAN": -0.07, "LAK": -0.07, "HSE06": -0.05}, {"member": "cell 2, O 73 (Ga2Zn2)", "r²SCAN": 0.65, "LAK": 0.64, "HSE06": 0.66}, {"member": "cell 2, O 89 (In3Zn)", "r²SCAN": -0.52, "LAK": -0.53, "HSE06": -0.52}, {"member": "cell 3, O 102 (InGaZn)", "r²SCAN": 0.43, "LAK": 0.46, "HSE06": 0.46}, {"member": "cell 3, O 108 (In3Zn)", "r²SCAN": -0.31, "LAK": -0.33, "HSE06": -0.31}, {"member": "cell 3, O 146 (In3Ga)", "r²SCAN": -0.4, "LAK": -0.4, "HSE06": -0.42}, {"member": "cell 3, O 147 (In3Zn)", "r²SCAN": 0.52, "LAK": 0.54, "HSE06": 0.53}, {"member": "cell 3, O 154 (In2Zn)", "r²SCAN": -0.04, "LAK": -0.05, "HSE06": -0.03}, {"member": "cell 3, O 158 (InZn3)", "r²SCAN": -0.36, "LAK": -0.41, "HSE06": -0.4}, {"member": "cell 3, O 82 (In3)", "r²SCAN": -0.19, "LAK": -0.17, "HSE06": -0.18}, {"member": "cell 3, O 85 (In3)", "r²SCAN": -0.43, "LAK": -0.41, "HSE06": -0.43}, {"member": "cell 4, O 101 (Ga2Zn)", "r²SCAN": -0.01, "LAK": 0.0, "HSE06": -0.03}, {"member": "cell 4, O 111 (GaZn2)", "r²SCAN": 0.12, "LAK": 0.11, "HSE06": 0.1}, {"member": "cell 4, O 115 (In2Zn)", "r²SCAN": -0.79, "LAK": -0.81, "HSE06": -0.82}, {"member": "cell 4, O 137 (In3Ga)", "r²SCAN": -0.52, "LAK": -0.53, "HSE06": -0.5}, {"member": "cell 4, O 144 (InGa2)", "r²SCAN": 0.54, "LAK": 0.59, "HSE06": 0.56}, {"member": "cell 4, O 74 (In2Ga)", "r²SCAN": -0.18, "LAK": -0.17, "HSE06": -0.18}, {"member": "cell 4, O 94 (In3Zn)", "r²SCAN": 0.27, "LAK": 0.28, "HSE06": 0.31}, {"member": "cell 4, O 96 (In3)", "r²SCAN": -0.78, "LAK": -0.8, "HSE06": -0.79}, {"member": "cell 5, O 106 (In2Ga)", "r²SCAN": 0.12, "LAK": 0.14, "HSE06": 0.15}, {"member": "cell 5, O 114 (InGaZn)", "r²SCAN": -0.14, "LAK": -0.15, "HSE06": -0.17}, {"member": "cell 5, O 122 (InGaZn)", "r²SCAN": -0.03, "LAK": -0.01, "HSE06": -0.05}, {"member": "cell 5, O 160 (In2Zn2)", "r²SCAN": -0.6, "LAK": -0.61, "HSE06": -0.6}, {"member": "cell 5, O 163 (In2GaZn)", "r²SCAN": 0.18, "LAK": 0.16, "HSE06": 0.19}, {"member": "cell 5, O 166 (InZn2)", "r²SCAN": -0.36, "LAK": -0.38, "HSE06": -0.39}, {"member": "cell 5, O 73 (InGa2)", "r²SCAN": 0.86, "LAK": 0.89, "HSE06": 0.9}, {"member": "cell 5, O 76 (In2Zn)", "r²SCAN": -0.4, "LAK": -0.41, "HSE06": -0.41}, {"member": "cell 6, O 110 (In2Zn2)", "r²SCAN": 0.02, "LAK": 0.0, "HSE06": 0.0}, {"member": "cell 6, O 125 (InGaZn)", "r²SCAN": 0.04, "LAK": 0.05, "HSE06": 0.03}, {"member": "cell 6, O 130 (InGa2Zn)", "r²SCAN": 0.02, "LAK": 0.03, "HSE06": 0.02}, {"member": "cell 6, O 140 (In2GaZn)", "r²SCAN": 0.18, "LAK": 0.18, "HSE06": 0.19}, {"member": "cell 6, O 153 (In3Zn)", "r²SCAN": -0.09, "LAK": -0.08, "HSE06": -0.07}, {"member": "cell 6, O 160 (In2Zn2)", "r²SCAN": 0.26, "LAK": 0.23, "HSE06": 0.25}, {"member": "cell 6, O 162 (InGaZn)", "r²SCAN": 0.3, "LAK": 0.33, "HSE06": 0.33}, {"member": "cell 6, O 73 (In2Zn2)", "r²SCAN": -0.08, "LAK": -0.09, "HSE06": -0.09}, {"member": "cell 7, O 100 (In2Zn)", "r²SCAN": -0.22, "LAK": -0.22, "HSE06": -0.23}, {"member": "cell 7, O 101 (GaZn3)", "r²SCAN": 0.55, "LAK": 0.53, "HSE06": 0.55}, {"member": "cell 7, O 109 (In3Zn)", "r²SCAN": -0.48, "LAK": -0.47, "HSE06": -0.48}, {"member": "cell 7, O 112 (In3Ga)", "r²SCAN": -0.22, "LAK": -0.22, "HSE06": -0.2}, {"member": "cell 7, O 121 (In3Zn)", "r²SCAN": -0.01, "LAK": 0.0, "HSE06": 0.01}, {"member": "cell 7, O 138 (InGaZn)", "r²SCAN": 0.13, "LAK": 0.14, "HSE06": 0.12}, {"member": "cell 7, O 153 (In2Zn)", "r²SCAN": -0.37, "LAK": -0.39, "HSE06": -0.38}, {"member": "cell 7, O 98 (In3)", "r²SCAN": -0.39, "LAK": -0.38, "HSE06": -0.39}], "agreement": {"margin": 0.05, "all methods": {"on_each_member's_sign": {"agree": 47, "disagree": 0, "too_close_to_tell": 9}, "on_each_pair's_order": {"agree": 1380, "disagree": 0, "too_close_to_tell": 160}}, "LAK against r²SCAN": {"on_each_member's_sign": {"agree": 48, "disagree": 0, "too_close_to_tell": 8}, "on_each_pair's_order": {"agree": 1393, "disagree": 0, "too_close_to_tell": 147}, "mean_difference": 0.000714, "mean_absolute_difference_as_percent_of_the_mean_size": 5.4, "mean_absolute_difference_in_changes_between_members_as_percent_of_their_mean_size": 5.4}, "HSE06 against r²SCAN": {"on_each_member's_sign": {"agree": 47, "disagree": 0, "too_close_to_tell": 9}, "on_each_pair's_order": {"agree": 1387, "disagree": 0, "too_close_to_tell": 153}, "mean_difference": -0.000179, "mean_absolute_difference_as_percent_of_the_mean_size": 5.6, "mean_absolute_difference_in_changes_between_members_as_percent_of_their_mean_size": 5.7}}}, {"quantity": "the Zn 2p shift of an atom drawn at random, with the hole, in eV", "methods_and_checks": ["Plane-wave PAW DFT in VASP 6.6.1, with the potentials In_d, Ga_d_GW, Zn, O and H, at 450 eV, in a periodic amorphous cell of about 72 metal atoms, made self-consistent at the one k-point (¼, ¼, ¼). Each run begins with a rough one in PBEsol, which in a charged cell gives a BRMIX warning, as it starts from neutral atoms. Every run is a single point at a structure that r²SCAN relaxed in our DFT code, in a cell that a learned potential had quenched. r²SCAN and LAK are meta-GGAs, and HSE06 is a screened hybrid. A shift is a core electron's binding energy, as XPS sees it, less its element's mean in the perfect cell. An initial-state shift has no hole, and is that of the depth of r²SCAN's 1s level, for the metals too. A shift with the hole comes from the cost in total energy of taking an electron from one atom's O 1s, In 3d, Ga 2p or Zn 2p shell and out of the cell, while the valence electrons relax, without spin, and the atoms and the other core electrons are held. That cost less the 1s level's depth is set against its mean over eight O, or two atoms of that metal, drawn at random from the perfect cell, and the difference is added to the initial-state shift. So a cell's drawn atoms of one element have the same mean shift in every method, and the methods' agreement on the metals is partly by construction. The crystals were relaxed in r²SCAN in VASP, and then run likewise. In, Ga and Zn count as bonded to O within 2.65, 2.35 and 2.5 Å, and to H within 2.45, 2.2 and 2.25, and H to O within 1.3. An initial-state shift can have the wrong sign beside a defect: in our first 450 or so defects, r²SCAN's hole added 0.4 to 1.0 eV at a hydroxyl, and took 0.3 to 1.0 eV from a metal with trapped electrons, 0.2 ± 0.1 from a hydride's metal and 0.1 ± 0.2 from an O beside a vacancy. Beside a charged defect that was alone, with no free carriers, the shifts would be roughly 0.2 eV higher for each positive charge and lower for each negative one, which can be 100% of them, and that isn't added. The few drawn atoms leave the zero of the shifts with a hole unsure by about 0.04 eV, or 8% of a shift of 0.5 eV. In five defects' cells, a cutoff of 600 eV or four k-points moved r²SCAN's shifts by at most 0.01 eV, or 2% of their mean size. Between gases, such shifts were within about 5% of those of PySCF with all electrons, though each metal had only two or three gases. No larger cell was tried, and no second code has repeated a film. Against hydroxyls' measured O 1s shifts in eight crystalline hydroxides and oxyhydroxides, r²SCAN's were 14% (0.16 eV) off on average, mostly too small, which passes our bar of 25%. LAK's and HSE06's were 12% off. In amorphous InGaZnO₄, ZnGa₂O₄ and ZnAl₂O₄, seven separations of O 1s from a metal's line, less the same in that metal's own oxide, were 92% (0.23 eV) off in r²SCAN, which misses that bar, though the sources themselves scatter by 0.1 to 0.3 eV. The shifts of metal–metal bonds in GaSe and InSe had the right sign and were 33% too small, but are too few for a test. No shift at a vacancy or a hydride was checked."], "members": [{"member": "cell 1, Zn 52 (4 O)", "r²SCAN": 0.19, "LAK": 0.18, "HSE06": 0.2}, {"member": "cell 1, Zn 55 (5 O)", "r²SCAN": -0.38, "LAK": -0.37, "HSE06": -0.39}, {"member": "cell 2, Zn 48 (4 O)", "r²SCAN": -0.07, "LAK": -0.06, "HSE06": -0.07}, {"member": "cell 2, Zn 69 (4 O)", "r²SCAN": -0.09, "LAK": -0.09, "HSE06": -0.08}, {"member": "cell 3, Zn 48 (4 O)", "r²SCAN": -0.08, "LAK": -0.07, "HSE06": -0.09}, {"member": "cell 3, Zn 51 (4 O)", "r²SCAN": 0.16, "LAK": 0.15, "HSE06": 0.18}, {"member": "cell 4, Zn 48 (5 O)", "r²SCAN": -0.14, "LAK": -0.12, "HSE06": -0.14}, {"member": "cell 4, Zn 62 (4 O)", "r²SCAN": -0.11, "LAK": -0.13, "HSE06": -0.11}, {"member": "cell 5, Zn 48 (4 O)", "r²SCAN": 0.01, "LAK": 0.01, "HSE06": 0.01}, {"member": "cell 5, Zn 70 (4 O)", "r²SCAN": -0.27, "LAK": -0.28, "HSE06": -0.28}, {"member": "cell 6, Zn 66 (4 O)", "r²SCAN": -0.29, "LAK": -0.29, "HSE06": -0.3}, {"member": "cell 6, Zn 68 (4 O)", "r²SCAN": 0.29, "LAK": 0.29, "HSE06": 0.31}, {"member": "cell 7, Zn 61 (4 O)", "r²SCAN": -0.02, "LAK": -0.01, "HSE06": 0.0}, {"member": "cell 7, Zn 70 (4 O)", "r²SCAN": -0.12, "LAK": -0.12, "HSE06": -0.13}], "agreement": {"margin": 0.05, "all methods": {"on_each_member's_sign": {"agree": 12, "disagree": 0, "too_close_to_tell": 2}, "on_each_pair's_order": {"agree": 73, "disagree": 0, "too_close_to_tell": 18}}, "LAK against r²SCAN": {"on_each_member's_sign": {"agree": 12, "disagree": 0, "too_close_to_tell": 2}, "on_each_pair's_order": {"agree": 73, "disagree": 0, "too_close_to_tell": 18}, "mean_difference": 0.000714, "mean_absolute_difference_as_percent_of_the_mean_size": 5.0, "mean_absolute_difference_in_changes_between_members_as_percent_of_their_mean_size": 5.7}, "HSE06 against r²SCAN": {"on_each_member's_sign": {"agree": 12, "disagree": 0, "too_close_to_tell": 2}, "on_each_pair's_order": {"agree": 73, "disagree": 0, "too_close_to_tell": 18}, "mean_difference": 0.00214, "mean_absolute_difference_as_percent_of_the_mean_size": 5.9, "mean_absolute_difference_in_changes_between_members_as_percent_of_their_mean_size": 6.3}}}]}